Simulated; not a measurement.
{"formula": "Y2O2(O2)", "space_group": "C2/m", "property": "Bader charges", "method": {"name": "r²SCAN, with Bader's analysis of the density", "program": "our DFT code", "known_error": "In our tests on over 100 crystals, our DFT code's and VASP's mean charges of an element differed by 0.01 e in the median, and by about 0.3 e at most, in perchlorates, where our DFT code's match a calculation with all the electrons."}, "notes": ["Sites are numbered by element in the order of the structure's list, and are given only where an element's atoms differ by 0.05 e or more.", "A Bader charge is not an oxidation state: in a salt it's usually smaller, and in an alloy it also counts how the atoms share the space.", "Our own script averages the atoms' charges, and gives any maximum of the density on a bond between two like atoms of a non-metal or metalloid to those atoms.", "The remaining notes are on the crystal's structure and ground state.", "The gap in r²SCAN is typically 20 to 30% too narrow, by our tests."], "values": {"mean_charges_e": {"Y": 2.24, "O": -1.12}, "charges_of_unlike_sites_e": {"O1": -1.44, "O2": -0.8}, "mean_basin_volumes_Å3": {"Y": 12.3, "O": 13.1}}, "structure": {"cell": {"a": 6.699, "b": 3.751, "c": 6.188, "beta": 96.78}, "sites": [["Y", "4i", 0.1875, 0, 0.2294], ["O", "4i", 0.1476, 0, 0.8546], ["O", "4i", 0.4104, 0, 0.5589]], "relaxed_in": "r²SCAN", "starting_structure": "a calculated one from the Open Quantum Materials Database"}, "ground_state": {"method": "r²SCAN", "program": "our DFT code", "energy_above_hull_meV_per_atom": 1, "magnetic_order": "none"}, "run_times": {"this_property": ["Our DFT code, r²SCAN single point with Bader charges (6 atoms, 500 k-points): 12 s on 4 vCPUs (Intel Xeon)."]}}